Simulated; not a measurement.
{"formula": "ScRh6GeP3", "space_group": "P-6", "property": "plasma frequency and Fermi velocity", "method": {"name": "r²SCAN", "program": "The DFT code and BoltzTraP2 26.3.1", "known_error": "In our tests on 28 metals, its plasma frequencies missed the measured ones by 13% in the median and were mostly too high, most of all in the magnets Fe and FeSn, at 1.7 and 2.6 times the measured."}, "notes": ["BoltzTraP2 interpolated the bands from 180 irreducible k-points. The sums over the Fermi surface are at 300 K, without spin–orbit coupling. The plasma frequency is Drude's, unscreened. All electrons are taken to have one mean free path λ, which isn't calculated. Correlations that make electrons heavier are left out."], "structure": {"cell": {"a": 7.041, "c": 3.683}, "sites": [["Sc", "1a", 0, 0, 0], ["Rh", "3j", 0.4962, 0.0773, 0], ["Rh", "3k", 0.1669, 0.7848, 0.5], ["Ge", "1c", "1/3", "2/3", 0], ["P", "3k", 0.3638, 0.1667, 0.5]], "relaxed_in": "r²SCAN", "starting_structure": "a calculated one, made by putting other elements into a structure from the Materials Project or the Crystallography Open Database and relaxing it with the learned potential PET-OMat"}, "values": {"plasma_frequency_eV": 2.15, "rms_fermi_velocity_1e5_m_per_s": 2.38, "resistivity_times_mean_free_path_1e-16_ohm_m2": 28.4, "lowest_plasma_frequency_eV": 1.62, "highest_plasma_frequency_eV": 2.94, "resistivity_times_mean_free_path_along_best_axis_1e-16_ohm_m2": 16.1, "resistivity_times_mean_free_path_along_worst_axis_1e-16_ohm_m2": 46.1}, "ground_state": {"method": "r²SCAN", "program": "dft", "energy_above_hull_meV_per_atom": 29, "magnetic_order": "none"}, "notes_on_the_results": {"notes": ["The plasma frequency is 1.62 eV in the ab plane and 2.94 along c, with a root mean square of 2.15. On their own k-mesh, these sums have 0.45 states per eV and atom at the Fermi level.", "The resistivity times λ is 46.1 × 10⁻¹⁶ Ω m² in the ab plane and 16.1 along c, with a harmonic mean of 28.4."]}, "run_times": {"this_property": ["r²SCAN single point with band energies (11 atoms, 396 k-points, bands at 63 k-points): 29 s on 4 vCPUs (AMD EPYC).", "r²SCAN single point with band energies, 2 runs (11 atoms, 396 k-points): 13 s (bands at 180 k-points) and 23 s (bands at 320 k-points) on 16 vCPUs (AMD EPYC).", "BoltzTraP2, band interpolation and Boltzmann transport, 2 runs (11 atoms, 4 bands): 3 s (63 irreducible k-points) and 3 s (180 irreducible k-points) on 4 vCPUs (AMD EPYC).", "Together these used 12 vCPU-minutes."]}}